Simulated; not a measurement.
{"formula": "CaNiRhGa2", "space_group": "I-4m2", "property": "relaxed structure and formation energy", "method": {"name": "r²SCAN", "program": "dft", "known_error": "On alloys and other crystals with few anions or none in our tests, it missed measured formation enthalpies by 0.05 eV per atom and volumes by 1.5% on average. Its competing phases and elements may have used any of our builds. Put on one zero, their energies agreed within 0.13 meV per atom in nine of ten, but about one magnetic run in fifty ended in another state."}, "notes": ["A learned potential took the relaxation's first steps, and DFT finished it. No distortion of lower symmetry was looked for, except any that an order of spins or orbitals brings, so the crystal may be unstable against one.", "The hull is built from a list of measured and predicted phases of these elements, in the same method. Most of those were relaxed by a learned potential and then loosely by DFT, which in a few left the potential's cell as it was.", "In our tests the cohesive energies of 22 transition metals missed by 0.4 eV per atom on average, and a compound carries its elements' errors in proportion.", "The states at the Fermi level are averaged over about 0.1 eV.", "The formation energy is relative to fcc Ca, ferromagnetic fcc Ni, fcc Rh and α-Ga.", "Our list of phases has no other structure of this formula, so none was compared."], "values": {"formation_energy_eV_per_atom": -0.606, "energy_above_hull_meV_per_atom": 30, "cohesive_energy_eV_per_atom": 4.18, "band_gap_eV": 0.0, "states_at_fermi_level_per_eV_per_atom": 0.4, "unenhanced_sommerfeld_coefficient_mJ_per_K2_per_mol_of_atoms": 0.94, "density_g_per_cm3": 6.55, "volume_Å3_per_atom": 17.3, "magnetic_order": "none", "dimensions_of_bonding": 3, "is_polar": false, "nearest_neighbours_Å": {"Ni–Ga": 2.41, "Rh–Ga": 2.41, "Ca–Ga": 3.17}, "neighbours": {"Ca": "8 Ga at 3.17 Å, 4 Ni at 3.31 Å and 4 Rh at 3.31 Å", "Ni": "4 Ga at 2.41 Å, 4 Rh at 2.88 Å and 4 Ca at 3.31 Å [distorted cuboctahedron]", "Rh": "4 Ga at 2.41 Å, 4 Ni at 2.88 Å and 4 Ca at 3.31 Å [distorted cuboctahedron]", "Ga": "2 Ni at 2.41 Å, 2 Rh at 2.41 Å, 1 Ga at 2.64 Å and 4 Ca at 3.17 Å"}, "lowest_mixture_of_other_formulas": [{"formula": "CaRh2Ga2", "space_group": "I4/mmm", "share_of_atoms": 0.4, "formation_energy_eV_per_atom": -0.777, "structure_is_from": "OQMD"}, {"formula": "CaNi3Ga2", "space_group": "P6/mmm", "share_of_atoms": 0.24, "formation_energy_eV_per_atom": -0.461, "structure_is_from": "OQMD"}, {"formula": "CaNi2Ga3", "space_group": "Cmcm", "share_of_atoms": 0.24, "formation_energy_eV_per_atom": -0.514, "structure_is_from": "the Materials Project"}, {"formula": "CaRhGa", "space_group": "P4/nmm", "share_of_atoms": 0.12, "formation_energy_eV_per_atom": -0.764, "structure_is_from": "Alexandria"}], "energy_above_that_mixture_meV_per_atom": 30}, "structure": {"cell": {"a": 4.072, "c": 10.433}, "sites": [["Ca", "2a", 0, 0, 0], ["Ni", "2c", 0, 0.5, 0.25], ["Rh", "2d", 0, 0.5, 0.75], ["Ga", "4e", 0, 0, 0.3735]], "relaxed_in": "r²SCAN", "before_relaxation": {"source": "a calculated one from the Alexandria database", "space_group": "I-4m2", "cell": {"a": 4.116, "c": 10.532}, "sites": [["Ca", "2a", 0, 0, 0], ["Ni", "2c", 0, 0.5, 0.25], ["Rh", "2d", 0, 0.5, 0.75], ["Ga", "4e", 0, 0, 0.3744]]}}, "notes_on_the_results": {"notes": ["No lower state came from starting with parallel or opposed spins."]}, "run_times": {"relaxation_and_ground_state": ["The learned potential PET-OMat, first guess at the structure, which DFT may not use (5 atoms): 8 s on 4 vCPUs (AMD EPYC).", "r²SCAN single point, 10 runs: from 8 s (5 atoms, 400 k-points, light settings) to 25 s (10 atoms, 196 k-points, spin-polarised, light settings) on 4 vCPUs (AMD EPYC), summing to 2.2 min.", "r²SCAN single point (10 atoms, 288 k-points, spin-polarised, light settings): 20 s on 16 vCPUs (AMD EPYC).", "r²SCAN relaxation, 2 runs (5 atoms): 17 s (512 k-points, 6 steps) and 18 s (972 k-points, 4 steps) on 4 vCPUs (AMD EPYC).", "r²SCAN single point with band energies (5 atoms, 512 k-points, bands at 210 k-points): 16 s on 4 vCPUs (AMD EPYC).", "Together these used 18 vCPU-minutes."]}}